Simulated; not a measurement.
{"property": "adsorption energy", "adsorbate": "OH", "adsorbate_name": "hydroxyl radical", "adsorbate_formula": "HO", "surface": "bare amorphous Al₂O₃", "series": ["Adsorption of OHx on bare amorphous Al₂O₃, changing the number of H", "Adsorption of the radicals CH3, NH2, OH and F on bare amorphous Al₂O₃, changing the element", "Adsorption of OH on bare Al₂O₃, changing its form and face", "Adsorption of OH on amorphous Al₂O₃, changing how the surface is ended"], "definition": "The energy of the slab with one adsorbate, less those of the relaxed clean slab and the free adsorbate, so that a negative one means binding. It has no zero-point, thermal or spin–orbit term.", "method": "Plane-wave PAW DFT, with a dipole correction and Gaussian smearing of 0.01 eV, extrapolated to none. r²SCAN+rVV10 relaxed the slabs at a cutoff of 570 eV with the Γ point. rev-vdW-DF2, RPBE-D3, HSE06-D3 and ωB97M-V are self-consistent single points on those structures, at 510 eV (570 for ωB97M-V). D3 is the dftd3 library's, with zero damping for RPBE and Becke–Johnson damping for HSE06. The free adsorbate is in a box, at Γ. The DFT code's cutoffs are the middle of a smooth edge, and its single points have its search for lower electronic states. Its runs with the adsorbate are spin-polarised, with the total moment held.", "slab": "The slab was cut from a glass that the learned potential PET-MAD-S 1.6 quenched from the melt, and that r²SCAN+rVV10 relaxed to zero stress. Its lower part is held, and carries three split water molecules. That potential placed the water, and annealed the slab, and r²SCAN+rVV10 then chose among several forms. Its cell has 36 Al, 57 O and 6 H, and one adsorbate on one side, which is 0.90 per nm².", "search": "The learned potential PET-MAD with D3 proposed poses from 80 starts and 24 further moves. DFT took a few steps in 10 trials, and went on to relax 3. The search was for the whole molecule, and didn't look for its reactions, whose products may lie much lower. Starts were put in contact, so a barrier may lie between the gas and a structure here.", "known_errors": "Against 25 measured energies of small molecules on bare MgO, TiO₂ and ZnO, r²SCAN+rVV10 passed our check. It missed them by 0.12 eV on average (20% of their mean), always binding too strongly, and changes between like cases by 0.08 eV (23%). The other methods' errors in the energies were 9% in rev-vdW-DF2, 17% in RPBE-D3, 24% in HSE06-D3 and 19% in ωB97M-V. None of those adsorbates was a radical or a reactive fragment, so this case counts as unchecked. In 76 adsorptions of molecules on silicon and, less often, its oxide and nitride, mostly weak ones, the mean differences from our values corrected to CCSD(T) were 8% (0.05 eV) for r²SCAN+rVV10, 10% for rev-vdW-DF2, 12% for ωB97M-V, 15% for RPBE-D3 and 17% for HSE06-D3. In 70 random cases, two searches that were at least as thorough as this one differed by over 0.05 eV in five (by up to 1.2 eV, or about 50%), and in a sixth only one of them found a minimum with the molecule whole. So a lower structure is missed in a few per cent or more. In 25 cases, 1.3 to 2 times the area moved the energy by 0.02 eV on average (1%), and 0.19 at most. In 27 cases on nine crystalline faces, a slab half as thick again moved it by 0.01 eV on average (1%) and 0.08 at most, but on rutile TiO₂(110) the thickness moved it by up to 0.3 eV (12%). ", "notes": ["This is one patch of 1.1 nm² of one glass, whose sites differ from each other and from other patches'."], "adsorption_energy_eV": {"r²SCAN+rVV10": -2.26, "rev-vdW-DF2": -2.33, "RPBE-D3": -1.98, "HSE06-D3": -1.96, "ωB97M-V": -1.92}, "agreement": "The 5 functionals agree on the sign. They span 0.41 eV, or 18% of r²SCAN+rVV10's value.", "in_r²SCAN+rVV10": {"geometry": {"about": "A bond here is a distance within 0.4 Å of the sum of two covalent radii, or 0.3 Å with H.", "binding": "Its O is bonded to 2 Al of the surface. Within the slab 1 Al–O bond opened and 1 Al–O bond formed.", "bonds_to_the_surface": {"adsorbate O to surface Al (which had bonds to 4 O)": {"ang": [1.84, 1.88], "bond_index_ICOBI": [0.45, 0.42]}}, "height_of_its_lowest_O_over_the_outermost_O_ang": -0.12, "its_most_changed_bonds_free_and_adsorbed_ang": {"O–H": [[0.973, 0.959]]}, "largest_move_in_the_slab_but_for_H_ang": {"Al": 0.92}, "shortest_distance_to_its_periodic_images_ang": 10.29}, "parts_of_the_energy_eV": {"straining_the_slab": 4.23, "straining_the_adsorbate": 0.01, "joining_the_two_in_those_shapes": -6.5}, "rVV10's_term_within_the_whole_eV": -0.09, "bader_charges_e": {"net_on_the_adsorbate's_atoms": -0.87, "at_its_closest_bonds_before_and_after": {"adsorbate O": [-0.56, -1.48], "surface Al (which had bonds to 4 O)": [2.57, 2.58]}}, "dipole_of_the_free_adsorbate_debye": 1.64, "shift_of_the_vacuum_level_on_adsorption_eV": -0.52, "moments_muB": {"free_adsorbate": 1.0, "clean_slab": 0.0, "slab_with_the_adsorbate": 1.0, "of_which_on_the_adsorbate_by_hirshfeld": 0.0, "largest_on_an_atom_of_the_slab": {"O": 0.64}}, "vibrations": {"about": "Harmonic and unscaled. The slab is fixed but for atoms bonded to the adsorbate (unless 6.5 or more times as heavy as their partner), so some modes are partly the slab's. The zero-point change is with all of it fixed. The adsorbed list has only modes with over 12% of their kinetic energy on the adsorbate. Modes against the surface are rough, and those under 100 cm⁻¹ aren't listed.", "free_per_cm": [3716], "adsorbed_per_cm": [3871, 832, 650, 640, 541, 447, 379, 249, 208], "change_of_zero_point_energy_on_adsorption_eV": 0.16}, "other_relaxed_structures": [{"binding": "Its O is bonded to 1 Al of the surface. Within the slab 1 Al–O bond opened and 2 Al–O bonds formed.", "closest_bonds": ["adsorbate O to surface Al (which had bonds to 4 O), 1.69 Å"], "energy_from_the_same_zero_eV": -2.11}], "structure": {"about": "In Å, from the slab's nearest atom, with z along the outward normal.", "cell_ang": [[10.363, 0.0, 0.0], [-0.074, 10.699, 0.0], [0.0, 0.0, 27.0]], "adsorbate": ["O 1.02 -0.77 1.32", "H 0.89 -0.51 2.24"], "nearest_atoms_of_the_slab": ["Al 0.00 0.00 0.00", "Al 2.59 -0.39 0.37", "O 1.38 -0.29 -1.11", "O 2.55 1.31 0.73", "O 3.02 -2.12 0.15", "O -1.31 -1.22 -0.05", "O -0.12 1.69 0.42", "Al 1.77 -3.03 -0.61", "O 0.25 -3.73 -0.04", "Al -1.34 -2.99 -0.27", "Al 1.54 2.79 0.50", "O 4.22 -0.05 -0.44", "O -1.82 0.50 -2.01"]}}, "orbital_levels_from_the_vacuum_eV": {"about": "A thin slab's edges differ from a thick crystal's, and may be those of either face. An empty level within 1.2 eV of the vacuum is left out.", "r²SCAN+rVV10": {"clean_slab_over_the_whole_zone": {"highest_filled": -7.2, "lowest_empty": -2.87}, "free_adsorbate": {"highest_filled": -7.69, "lowest_empty": -5.34}, "with_the_adsorbate_on_the_mesh": {"highest_filled": -6.65, "lowest_empty": -6.17, "shares_of_those_on_the_adsorbate": [0.0, 0.0]}}, "HSE06": {"clean_slab_over_the_whole_zone": {"highest_filled": -8.03, "lowest_empty": -2.64}, "free_adsorbate": {"highest_filled": -8.82, "lowest_empty": -4.72}, "with_the_adsorbate_on_the_mesh": {"highest_filled": -7.47, "lowest_empty": -5.69, "shares_of_those_on_the_adsorbate": [0.0, 0.0]}}}, "runs_below": "They are those on the slab with its adsorbate, and any that ran out of memory. The references' had like inputs, and are left out with their warnings. The first steps were stopped after six on purpose, which the DFT code can call a failure.", "run_times": ["search for poses with the learned potential PET-MAD-S 1.6.0 and D3 (101 atoms): 833 s on 16 vCPUs (AMD EPYC).", "r²SCAN+rVV10 first steps from several poses in the DFT code, 3 runs (101 atoms): 293 to 708 s each on 8 vCPUs (AMD EPYC, Intel Xeon).", "r²SCAN+rVV10 relaxation, 3 runs (101 atoms): 92 to 233 s each on 8 vCPUs (AMD EPYC, Intel Xeon).", "r²SCAN+rVV10 forces at displaced structures, for vibrations, in the DFT code (101 atoms): 2,509 s on 8 vCPUs (Intel Xeon).", "r²SCAN+rVV10 single point, 2 runs (101 atoms): 105 to 486 s each on 8 vCPUs (AMD EPYC, Intel Xeon).", "rev-vdW-DF2 and RPBE single points (101 atoms): 199 s on 8 vCPUs (Intel Xeon).", "HSE06 single point (101 atoms): 581 s on 8 vCPUs (AMD EPYC).", "run in the DFT code that needed more memory: 897 s on 8 vCPUs (AMD EPYC).", "ωB97M-V single point (101 atoms): 911 s on 16 vCPUs (AMD EPYC)."]}